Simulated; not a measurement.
{"formula": "Sr2FeMoO6", "space_group": "C2/m", "property": "Bader charges", "method": {"name": "r²SCAN+U (U = 2.5 eV on Fe and 2.7 eV on Mo), with Bader's analysis of the density", "program": "our DFT code", "known_error": "In our tests on over 100 crystals, our DFT code's and VASP's mean charges of an element differed by 0.01 e in the median, and by about 0.3 e at most, in perchlorates, where our DFT code's match a calculation with all the electrons."}, "notes": ["A Bader charge is not an oxidation state: in a salt it's usually smaller, and in an alloy it also counts how the atoms share the space.", "Our own script averages the atoms' charges, and gives any maximum of the density on a bond between two like atoms of a non-metal or metalloid to those atoms.", "Electrons between the atoms, as in an electride, count as an atom's unless the density has a maximum there.", "The remaining notes are on the crystal's structure and ground state.", "The crystal's structure is within 0.1 Å of space group I4/m.", "r²SCAN+U can choose the wrong magnetic order, or give one to a crystal that really has none.", "With a U, an order of the d orbitals can distort a crystal far more than it really does."], "caution": "The crystal's structure or ground state is in some doubt; see the notes after the results.", "structure": {"cell": {"a": 7.814, "b": 8.009, "c": 5.522, "beta": 134.58}, "sites": [["Sr", "4g", 0, 0.2508, 0], ["Fe", "2c", 0, 0, 0.5], ["Mo", "2d", 0, 0.5, 0.5], ["O", "4h", 0, 0.2521, 0.5], ["O", "4i", 0.2201, 0, 0.4266], ["O", "4i", 0.2873, 0, 0.0046]], "relaxed_in": "r²SCAN+U (U = 2.5 eV on Fe and 2.7 eV on Mo)", "starting_structure": "a measured one from the Crystallography Open Database"}, "values": {"mean_charges_e": {"Sr": 1.63, "Fe": 1.9, "Mo": 2.65, "O": -1.3}, "mean_basin_volumes_Å3": {"Sr": 15.7, "Fe": 7.4, "Mo": 8.9, "O": 12.6}}, "ground_state": {"method": "r²SCAN+U", "program": "our DFT code", "energy_above_hull_meV_per_atom": 0, "magnetic_order": "ferrimagnetic"}, "notes_on_the_results": {"notes": ["The remaining notes are on the crystal's structure and ground state.", "An atom of Fe has a shortest bond of 2.01 Å, against 1.86 in the starting structure. So it may have ended in a higher spin state than the real crystal's, and then the structure, moments and gap aren't the real one's.", "The crystal's relaxation began in space group I4/mmm with 10 atoms in the primitive cell, and didn't keep that symmetry.", "The crystal comes out as a metal with its U, which suits insulators: a U favours moments, and an order of charges or orbitals that would open a gap can be missed."]}, "run_times": {"this_property": ["Our DFT code, r²SCAN+U single point with Bader charges (20 atoms, 405 k-points, spin-polarised): 2.0 min on 16 vCPUs (AMD EPYC)."]}}